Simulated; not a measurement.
{"formula": "Rb4ZnH6", "space_group": "Cm", "property": "relaxed structure and formation energy", "method": {"name": "r²SCAN", "program": "dft", "known_error": "On compounds other than oxides and halides in our tests, it missed measured formation enthalpies by 0.06 eV per atom and volumes by 1.6% on average. Its competing phases and elements may have used any of our builds. Put on one zero, their energies agreed within 0.13 meV per atom in nine of ten, but about one magnetic run in fifty ended in another state."}, "notes": ["The hull is built from a list of measured and predicted phases of these elements, in the same method. Most of those were relaxed by a learned potential and then loosely by DFT, which in a few left the potential's cell as it was.", "The formation energy leaves out zero-point energy, which matters with so much hydrogen.", "A label such as Rb1 counts that element's sites, in the structure's order.", "The formation energy is relative to bcc Rb, hcp Zn and H₂ molecules.", "Our list of phases has no other structure of this formula, so none was compared.", "The gap in r²SCAN is typically 20 to 30% too narrow, by our tests."], "values": {"formation_energy_eV_per_atom": -0.246, "energy_above_hull_meV_per_atom": 55, "cohesive_energy_eV_per_atom": 1.93, "band_gap_eV": 3.54, "gap_is_direct": false, "least_direct_gap_eV": 3.61, "density_g_per_cm3": 2.74, "volume_Å3_per_atom": 22.79, "magnetic_order": "none", "dimensions_of_bonding": 3, "is_polar": true, "nearest_neighbours_Å": {"Zn–H": 1.65, "Rb–H": 2.68}, "neighbours": {"Rb1 and Rb3": "7 H at 2.78 to 3.24 Å", "Rb2": "6 H at 2.80 to 2.95 Å", "Rb4": "7 H at 2.68 to 3.34 Å and 1 Zn at 3.26 Å", "Zn": "4 H (2 at 1.65 and 2 at 1.67 Å) [ZnH₄ tetrahedron]", "H1": "5 Rb at 2.78 to 2.98 Å", "H2": "5 Rb at 2.68 to 3.12 Å", "H3": "1 Zn at 1.67 Å and 5 Rb at 2.92 to 3.34 Å", "H4 and H5": "1 Zn at 1.65 to 1.67 Å and 4 Rb at 2.92 to 3.24 Å"}, "shortest_distances_of_other_pairs_Å": {"Rb–Rb": 3.81}, "lowest_mixture_of_other_formulas": [{"formula": "Rb3ZnH5", "space_group": "I4/mcm", "share_of_atoms": 0.818, "formation_energy_eV_per_atom": -0.31, "structure_is_from": "the Materials Project"}, {"formula": "RbH", "space_group": "Fm-3m", "share_of_atoms": 0.182, "formation_energy_eV_per_atom": -0.257, "structure_is_from": "the Materials Project"}], "energy_above_that_mixture_meV_per_atom": 55}, "structure": {"cell": {"a": 12.063, "b": 5.874, "c": 8.271, "beta": 121.17}, "sites": [["Rb", "2a", 0, 0, 0], ["Rb", "2a", 0.2058, 0, 0.7104], ["Rb", "2a", 0.4184, 0, 0.4814], ["Rb", "2a", 0.7304, 0, 0.1119], ["Zn", "2a", 0.729, 0, 0.5053], ["H", "2a", 0.2538, 0, 0.0793], ["H", "2a", 0.4757, 0, 0.8593], ["H", "2a", 0.7257, 0, 0.7043], ["H", "2a", 0.8807, 0, 0.5491], ["H", "4b", 0.1561, 0.27, 0.3823]], "relaxed_in": "r²SCAN", "before_relaxation": {"source": "a calculated one from the Alexandria database", "space_group": "Cc", "cell": {"a": 13.412, "b": 6.003, "c": 14.101, "beta": 109.14}, "sites": [["Rb", "4a", 0, 0.2328, 0], ["Rb", "4a", 0.0305, 0.2644, 0.3116], ["Rb", "4a", 0.2098, 0.2591, 0.6809], ["Rb", "4a", 0.3358, 0.2381, 0.0487], ["Zn", "4a", 0.2793, 0.2333, 0.2975], ["H", "4a", 0.0296, 0.2655, 0.5106], ["H", "4a", 0.1918, 0.245, 0.1789], ["H", "4a", 0.2427, 0.0208, 0.355], ["H", "4a", 0.2716, 0.4677, 0.3572], ["H", "4a", 0.3843, 0.274, 0.6212], ["H", "4a", 0.3994, 0.1963, 0.288]]}}, "notes_on_the_results": {"notes": ["DFT reaches this structure both by itself and after a learned potential has taken the relaxation's first steps. No distortion of lower symmetry was looked for, except any that an order of spins or orbitals brings, so the crystal may be unstable against one.", "The crystal's relaxation began in space group Cc with 22 atoms in the primitive cell, and ended within 0.03 Å of the higher symmetry of space group Cm.", "No moments survive from a start with parallel spins.", "The band gap is indirect, from a point near k = (0, 0.35, 0) to a point near k = (0.67, 0.38, −0.37). The least direct gap lies at the zone-boundary point k = (0.5, 0.5, 0). Here k is in the reciprocal axes of the conventional cell."]}, "run_times": {"relaxation_and_ground_state": ["The learned potential PET-MAD, first guess at the structure, which DFT may not use (22 atoms): 19 s on 4 vCPUs (AMD EPYC).", "r²SCAN single point, 2 runs (22 atoms, spin-polarised): 6 s (25 k-points) and 10 s (24 k-points) on 16 vCPUs.", "r²SCAN single point, 2 runs (11 atoms): 16 s (45 k-points, spin-polarised) and 24 s (180 k-points) on 4 vCPUs (Intel Xeon).", "r²SCAN relaxation, 5 runs (22 atoms): from 7 s (15 k-points, 2 steps) to 26 s (100 k-points, 2 steps) on 16 vCPUs (Intel Xeon), summing to 85 s.", "r²SCAN relaxation (11 atoms, 45 k-points, 2 steps): 11 s on 4 vCPUs (Intel Xeon).", "r²SCAN single point with band energies (11 atoms, 45 k-points, bands at 87 k-points): 6 s on 16 vCPUs (AMD EPYC).", "r²SCAN single point with band energies, 2 runs (11 atoms, 45 k-points): 10 s (bands at 15 k-points) and 21 s (bands at 61 k-points) on 4 vCPUs (Intel Xeon).", "Together these used 35 vCPU-minutes."]}}